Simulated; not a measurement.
{"series": "recombinative desorption, as the reaction changes (crystal: Si; face: (001)-2×1 with rebonded SB steps; cover of the other sites: H; site: two neighbouring rebonded atoms at a step's foot; site's atoms: Ge and Ge)", "what_changes": "the reaction", "about": "These values are gathered from the members' own records, and the series may have further members that aren't given here. A pair of members is compared in the methods that have both. The methods disagree on it if two put it in opposite orders, each by more than any stated margin, and it's otherwise too close to tell if one is within that margin. Signs are counted likewise. A percentage is null where the mean size is within the margin. Agreement between methods doesn't show that they're right.", "quantities": [{"quantity": "the barrier from the lowest earlier minimum on the surface to the saddle, in eV", "methods_and_checks": [{"for": ["Br* + H* → HBr(g), at two neighbouring rebonded atoms at a step's foot (Ge–Br and Ge–H)", "Cl* + H* → HCl(g), at two neighbouring rebonded atoms at a step's foot (Ge–Cl and Ge–H)", "H* + H* → H₂(g), at two neighbouring rebonded atoms at a step's foot (Ge–H and Ge–H)"], "about": "Plane-wave PAW DFT on slabs in the DFT code, with no zero-point terms. A learned potential proposed the structures, r²SCAN+rVV10 converged them, and any other method is a single point on those. This sort of step missed our check against measurements. Against 6 measured barriers to the desorption of H₂ from Si, Ge and diamond, and of HCl and HBr from Ge, with zero-point terms added and the lowest of our mechanisms for each, r²SCAN+rVV10 was off by 0.33 eV on average (15% of their mean size), and too high in 4. On the same structures the error was 0.34 eV (15%) in HSE06-D3(BJ), 0.43 eV (19%) in rev-vdW-DF2, 0.49 eV (21%) in RPBE. Of 8 differences over 0.3 eV between those cases, r²SCAN+rVV10 had the right sign in 8, and was off by 0.63 eV (39%) on average. Most of the references rest on desorption peaks with an assumed prefactor, and are uncertain by about 15%. The largest misses, on diamond, are each for one mechanism. RPBE has no dispersion term, so can put a state that dispersion binds, as it does a large adsorbed molecule, far too high. The methods' agreement is therefore also counted without it."}, {"for": ["CH₃* + H* → CH₄(g), at two neighbouring rebonded atoms at a step's foot (Ge–CH₃ and Ge–H)"], "about": "Plane-wave PAW DFT on slabs in the DFT code, with no zero-point terms. A learned potential proposed the structures, r²SCAN+rVV10 converged them, and any other method is a single point on those. This sort of step missed our check against measurements. Against 6 measured barriers to the desorption of H₂ from Si, Ge and diamond, and of HCl and HBr from Ge, with zero-point terms added and the lowest of our mechanisms for each, r²SCAN+rVV10 was off by 0.33 eV on average (15% of their mean size), and too high in 4. On the same structures the error was 0.34 eV (15%) in HSE06-D3(BJ), 0.43 eV (19%) in rev-vdW-DF2, 0.49 eV (21%) in RPBE. Of 8 differences over 0.3 eV between those cases, r²SCAN+rVV10 had the right sign in 8, and was off by 0.63 eV (39%) on average. Most of the references rest on desorption peaks with an assumed prefactor, and are uncertain by about 15%. The largest misses, on diamond, are each for one mechanism. RPBE has no dispersion term, so can put a state that dispersion binds, as it does a large adsorbed molecule, far too high. The methods' agreement is therefore also counted without it. A value “on a cluster” is a hybrid's on the slab, corrected to the named method on a cluster that is cut from it, and so isn't independent of that hybrid's."}], "members": [{"member": "Br* + H* → HBr(g), at two neighbouring rebonded atoms at a step's foot (Ge–Br and Ge–H)", "note": "The path rises with no saddle."}, {"member": "CH₃* + H* → CH₄(g), at two neighbouring rebonded atoms at a step's foot (Ge–CH₃ and Ge–H)", "note": "Its own record lists a doubt.", "r²SCAN+rVV10": 2.47, "CCSD(T) on a cluster": 2.8, "HSE06-D3(BJ)": 2.52, "rev-vdW-DF2": 2.22, "RPBE": 2.27, "ωB97M-V on a cluster": 2.83}, {"member": "Cl* + H* → HCl(g), at two neighbouring rebonded atoms at a step's foot (Ge–Cl and Ge–H)", "note": "No path was found."}, {"member": "H* + H* → H₂(g), at two neighbouring rebonded atoms at a step's foot (Ge–H and Ge–H)", "r²SCAN+rVV10": 1.66, "HSE06-D3(BJ)": 1.68, "rev-vdW-DF2": 1.32, "RPBE": 1.36}], "agreement": {"margin": 0.03, "all methods but CCSD(T) on a cluster and RPBE and ωB97M-V on a cluster": {"on_each_member's_sign": {"agree": 2, "disagree": 0}, "on_each_pair's_order": {"agree": 1, "disagree": 0}}, "all methods": {"on_each_member's_sign": {"agree": 2, "disagree": 0}, "on_each_pair's_order": {"agree": 1, "disagree": 0}}, "HSE06-D3(BJ) against r²SCAN+rVV10": {"on_each_member's_sign": {"agree": 2, "disagree": 0}, "on_each_pair's_order": {"agree": 1, "disagree": 0}, "mean_difference": 0.035, "mean_absolute_difference_as_percent_of_the_mean_size": 1.7, "mean_absolute_difference_in_changes_between_members_as_percent_of_their_mean_size": 3.7}, "rev-vdW-DF2 against r²SCAN+rVV10": {"on_each_member's_sign": {"agree": 2, "disagree": 0}, "on_each_pair's_order": {"agree": 1, "disagree": 0}, "mean_difference": -0.295, "mean_absolute_difference_as_percent_of_the_mean_size": 14.3, "mean_absolute_difference_in_changes_between_members_as_percent_of_their_mean_size": 11.1}, "RPBE against r²SCAN+rVV10": {"on_each_member's_sign": {"agree": 2, "disagree": 0}, "on_each_pair's_order": {"agree": 1, "disagree": 0}, "mean_difference": -0.25, "mean_absolute_difference_as_percent_of_the_mean_size": 12.1, "mean_absolute_difference_in_changes_between_members_as_percent_of_their_mean_size": 12.3}}}, {"quantity": "the largest rise on the whole way from the reactants to the products, any desorption included, in eV", "methods_and_checks": [{"for": ["Br* + H* → HBr(g), at two neighbouring rebonded atoms at a step's foot (Ge–Br and Ge–H)", "Cl* + H* → HCl(g), at two neighbouring rebonded atoms at a step's foot (Ge–Cl and Ge–H)", "H* + H* → H₂(g), at two neighbouring rebonded atoms at a step's foot (Ge–H and Ge–H)"], "about": "Plane-wave PAW DFT on slabs in the DFT code, with no zero-point terms. A learned potential proposed the structures, r²SCAN+rVV10 converged them, and any other method is a single point on those. This sort of step missed our check against measurements. Against 6 measured barriers to the desorption of H₂ from Si, Ge and diamond, and of HCl and HBr from Ge, with zero-point terms added and the lowest of our mechanisms for each, r²SCAN+rVV10 was off by 0.33 eV on average (15% of their mean size), and too high in 4. On the same structures the error was 0.34 eV (15%) in HSE06-D3(BJ), 0.43 eV (19%) in rev-vdW-DF2, 0.49 eV (21%) in RPBE. Of 8 differences over 0.3 eV between those cases, r²SCAN+rVV10 had the right sign in 8, and was off by 0.63 eV (39%) on average. Most of the references rest on desorption peaks with an assumed prefactor, and are uncertain by about 15%. The largest misses, on diamond, are each for one mechanism. RPBE has no dispersion term, so can put a state that dispersion binds, as it does a large adsorbed molecule, far too high. The methods' agreement is therefore also counted without it."}, {"for": ["CH₃* + H* → CH₄(g), at two neighbouring rebonded atoms at a step's foot (Ge–CH₃ and Ge–H)"], "about": "Plane-wave PAW DFT on slabs in the DFT code, with no zero-point terms. A learned potential proposed the structures, r²SCAN+rVV10 converged them, and any other method is a single point on those. This sort of step missed our check against measurements. Against 6 measured barriers to the desorption of H₂ from Si, Ge and diamond, and of HCl and HBr from Ge, with zero-point terms added and the lowest of our mechanisms for each, r²SCAN+rVV10 was off by 0.33 eV on average (15% of their mean size), and too high in 4. On the same structures the error was 0.34 eV (15%) in HSE06-D3(BJ), 0.43 eV (19%) in rev-vdW-DF2, 0.49 eV (21%) in RPBE. Of 8 differences over 0.3 eV between those cases, r²SCAN+rVV10 had the right sign in 8, and was off by 0.63 eV (39%) on average. Most of the references rest on desorption peaks with an assumed prefactor, and are uncertain by about 15%. The largest misses, on diamond, are each for one mechanism. RPBE has no dispersion term, so can put a state that dispersion binds, as it does a large adsorbed molecule, far too high. The methods' agreement is therefore also counted without it. A value “on a cluster” is a hybrid's on the slab, corrected to the named method on a cluster that is cut from it, and so isn't independent of that hybrid's."}], "members": [{"member": "Br* + H* → HBr(g), at two neighbouring rebonded atoms at a step's foot (Ge–Br and Ge–H)", "note": "No saddle was found. Its own record lists a doubt.", "r²SCAN+rVV10": 2.56, "HSE06-D3(BJ)": 2.62, "rev-vdW-DF2": 2.4, "RPBE": 2.06}, {"member": "CH₃* + H* → CH₄(g), at two neighbouring rebonded atoms at a step's foot (Ge–CH₃ and Ge–H)", "note": "Its own record lists a doubt.", "r²SCAN+rVV10": 2.47, "CCSD(T) on a cluster": 2.8, "HSE06-D3(BJ)": 2.52, "rev-vdW-DF2": 2.22, "RPBE": 2.27, "ωB97M-V on a cluster": 2.83}, {"member": "Cl* + H* → HCl(g), at two neighbouring rebonded atoms at a step's foot (Ge–Cl and Ge–H)", "note": "No path was found."}, {"member": "H* + H* → H₂(g), at two neighbouring rebonded atoms at a step's foot (Ge–H and Ge–H)", "r²SCAN+rVV10": 1.69, "HSE06-D3(BJ)": 1.74, "rev-vdW-DF2": 1.5, "RPBE": 1.37}], "agreement": {"margin": 0.03, "all methods but RPBE and CCSD(T) on a cluster and ωB97M-V on a cluster": {"on_each_member's_sign": {"agree": 3, "disagree": 0}, "on_each_pair's_order": {"agree": 3, "disagree": 0}}, "all methods": {"on_each_member's_sign": {"agree": 3, "disagree": 0}, "on_each_pair's_order": {"agree": 2, "disagree": 1}}, "HSE06-D3(BJ) against r²SCAN+rVV10": {"on_each_member's_sign": {"agree": 3, "disagree": 0}, "on_each_pair's_order": {"agree": 3, "disagree": 0}, "mean_difference": 0.0533, "mean_absolute_difference_as_percent_of_the_mean_size": 2.4, "mean_absolute_difference_in_changes_between_members_as_percent_of_their_mean_size": 1.1}, "rev-vdW-DF2 against r²SCAN+rVV10": {"on_each_member's_sign": {"agree": 3, "disagree": 0}, "on_each_pair's_order": {"agree": 3, "disagree": 0}, "mean_difference": -0.2, "mean_absolute_difference_as_percent_of_the_mean_size": 8.9, "mean_absolute_difference_in_changes_between_members_as_percent_of_their_mean_size": 10.3}, "RPBE against r²SCAN+rVV10": {"on_each_member's_sign": {"agree": 3, "disagree": 0}, "on_each_pair's_order": {"agree": 2, "disagree": 1}, "mean_difference": -0.34, "mean_absolute_difference_as_percent_of_the_mean_size": 15.2, "mean_absolute_difference_in_changes_between_members_as_percent_of_their_mean_size": 34.5}}}, {"quantity": "the reaction energy, in eV", "methods_and_checks": [{"for": ["Br* + H* → HBr(g), at two neighbouring rebonded atoms at a step's foot (Ge–Br and Ge–H)", "Cl* + H* → HCl(g), at two neighbouring rebonded atoms at a step's foot (Ge–Cl and Ge–H)", "H* + H* → H₂(g), at two neighbouring rebonded atoms at a step's foot (Ge–H and Ge–H)"], "about": "Plane-wave PAW DFT on slabs in the DFT code, with no zero-point terms. A learned potential proposed the structures, r²SCAN+rVV10 converged them, and any other method is a single point on those. This sort of step missed our check against measurements. Against 6 measured barriers to the desorption of H₂ from Si, Ge and diamond, and of HCl and HBr from Ge, with zero-point terms added and the lowest of our mechanisms for each, r²SCAN+rVV10 was off by 0.33 eV on average (15% of their mean size), and too high in 4. On the same structures the error was 0.34 eV (15%) in HSE06-D3(BJ), 0.43 eV (19%) in rev-vdW-DF2, 0.49 eV (21%) in RPBE. Of 8 differences over 0.3 eV between those cases, r²SCAN+rVV10 had the right sign in 8, and was off by 0.63 eV (39%) on average. Most of the references rest on desorption peaks with an assumed prefactor, and are uncertain by about 15%. The largest misses, on diamond, are each for one mechanism. RPBE has no dispersion term, so can put a state that dispersion binds, as it does a large adsorbed molecule, far too high. The methods' agreement is therefore also counted without it."}, {"for": ["CH₃* + H* → CH₄(g), at two neighbouring rebonded atoms at a step's foot (Ge–CH₃ and Ge–H)"], "about": "Plane-wave PAW DFT on slabs in the DFT code, with no zero-point terms. A learned potential proposed the structures, r²SCAN+rVV10 converged them, and any other method is a single point on those. This sort of step missed our check against measurements. Against 6 measured barriers to the desorption of H₂ from Si, Ge and diamond, and of HCl and HBr from Ge, with zero-point terms added and the lowest of our mechanisms for each, r²SCAN+rVV10 was off by 0.33 eV on average (15% of their mean size), and too high in 4. On the same structures the error was 0.34 eV (15%) in HSE06-D3(BJ), 0.43 eV (19%) in rev-vdW-DF2, 0.49 eV (21%) in RPBE. Of 8 differences over 0.3 eV between those cases, r²SCAN+rVV10 had the right sign in 8, and was off by 0.63 eV (39%) on average. Most of the references rest on desorption peaks with an assumed prefactor, and are uncertain by about 15%. The largest misses, on diamond, are each for one mechanism. RPBE has no dispersion term, so can put a state that dispersion binds, as it does a large adsorbed molecule, far too high. The methods' agreement is therefore also counted without it. A value “on a cluster” is a hybrid's on the slab, corrected to the named method on a cluster that is cut from it, and so isn't independent of that hybrid's."}], "members": [{"member": "Br* + H* → HBr(g), at two neighbouring rebonded atoms at a step's foot (Ge–Br and Ge–H)", "note": "Its own record lists a doubt.", "r²SCAN+rVV10": 2.56, "HSE06-D3(BJ)": 2.62, "rev-vdW-DF2": 2.4, "RPBE": 2.06}, {"member": "CH₃* + H* → CH₄(g), at two neighbouring rebonded atoms at a step's foot (Ge–CH₃ and Ge–H)", "note": "Its own record lists a doubt.", "r²SCAN+rVV10": 1.33, "HSE06-D3(BJ)": 1.38, "rev-vdW-DF2": 1.19, "RPBE": 0.86}, {"member": "Cl* + H* → HCl(g), at two neighbouring rebonded atoms at a step's foot (Ge–Cl and Ge–H)", "r²SCAN+rVV10": 2.38, "HSE06-D3(BJ)": 2.4, "rev-vdW-DF2": 2.23, "RPBE": 1.91}, {"member": "H* + H* → H₂(g), at two neighbouring rebonded atoms at a step's foot (Ge–H and Ge–H)", "r²SCAN+rVV10": 1.69, "HSE06-D3(BJ)": 1.74, "rev-vdW-DF2": 1.5, "RPBE": 1.35}], "agreement": {"margin": 0.03, "all methods but RPBE": {"on_each_member's_sign": {"agree": 4, "disagree": 0}, "on_each_pair's_order": {"agree": 6, "disagree": 0}}, "all methods": {"on_each_member's_sign": {"agree": 4, "disagree": 0}, "on_each_pair's_order": {"agree": 6, "disagree": 0}}, "HSE06-D3(BJ) against r²SCAN+rVV10": {"on_each_member's_sign": {"agree": 4, "disagree": 0}, "on_each_pair's_order": {"agree": 6, "disagree": 0}, "mean_difference": 0.045, "mean_absolute_difference_as_percent_of_the_mean_size": 2.3, "mean_absolute_difference_in_changes_between_members_as_percent_of_their_mean_size": 2.7}, "rev-vdW-DF2 against r²SCAN+rVV10": {"on_each_member's_sign": {"agree": 4, "disagree": 0}, "on_each_pair's_order": {"agree": 6, "disagree": 0}, "mean_difference": -0.16, "mean_absolute_difference_as_percent_of_the_mean_size": 8.0, "mean_absolute_difference_in_changes_between_members_as_percent_of_their_mean_size": 3.7}, "RPBE against r²SCAN+rVV10": {"on_each_member's_sign": {"agree": 4, "disagree": 0}, "on_each_pair's_order": {"agree": 6, "disagree": 0}, "mean_difference": -0.445, "mean_absolute_difference_as_percent_of_the_mean_size": 22.4, "mean_absolute_difference_in_changes_between_members_as_percent_of_their_mean_size": 11.0}}}]}